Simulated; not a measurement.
{"formula": "Ba2TiSi2O8", "space_group": "P4bm", "property": "point defect", "of": {"defect": "N on O's site", "site": ["O", "2b", 0.5, 0, 0.3673]}, "method": {"name": "HSE06 supercell at one k-point, with the atoms held where r²SCAN left them after a search in PBEsol, and corrected for its size", "program": "VASP 6.6.1, with our DFT code for the band gap and the permittivities, and pydefect 0.10.1 for the correction"}, "notes": ["Each charge's spin was chosen at a k-point that splits degenerate levels, and in PBEsol unless another came close there, so a higher one may be the true one. Only the nearest neighbours are listed, so longer bonds may be left out.", "In such a compound of Ti, HSE06's gap may be too wide as well as too narrow, and the levels' depths err with it.", "The remaining notes are on the crystal's structure and ground state.", "In a wide-gap oxide of Ti, V, Nb, Ta, Mo or W, the gap in r²SCAN is typically 0 to 15% below the measured edge of absorption, by our tests."], "structure": {"cell": {"a": 8.552, "c": 5.214}, "sites": [["Ba", "4c", 0.1731, 0.6731, 0], ["Ti", "2a", 0, 0, 0.4596], ["Si", "4c", 0.3719, 0.8719, 0.4831], ["O", "2a", 0, 0, 0.7833], ["O", "2b", 0.5, 0, 0.3673], ["O", "4c", 0.3736, 0.8736, 0.7884], ["O", "8d", 0.0772, 0.2073, 0.3518]], "relaxed_in": "r²SCAN", "starting_structure": "a measured one from the Crystallography Open Database"}, "values": {"host_band_gap_eV": 5.85, "stable_charges": [1, 0, -1], "transition_levels": [{"charges": "+1/0", "above_valence_band_eV": 0.89, "below_conduction_band_eV": 4.96}, {"charges": "0/-1", "above_valence_band_eV": 2.09, "below_conduction_band_eV": 3.75}]}, "ground_state": {"method": "r²SCAN", "program": "our DFT code", "energy_above_hull_meV_per_atom": 0, "magnetic_order": "none"}, "notes_on_the_results": {"notes": ["Charges from +1 to −1 were calculated, in a supercell of 52 atoms whose images lie 10.0 Å apart. There, at one mean-value k-point, away from Γ, VASP relaxed 13 defect structures with PBEsol, and then, with r²SCAN, the best at each charge that the defect held. A relaxation stops, often at its first step in the second functional, once it is predicted to gain under 4 meV more in the first or 8 meV in the second, and that gain is counted. One that runs out of steps may have up to 50 meV left. The size correction (after Kumagai and Oba) uses a static permittivity of 8.1 to 16.4 by axis. Of three sites it is on the one that is lowest at a charge of −1, by 0.32 and 0.63 eV in PBEsol. Its other charges were started only there, and on another site its levels may differ. Of the four sites that O has, only three were calculated.", "VASP then ran HSE06 on three of the defect's structures and on the perfect cell, with the atoms held. Those are the states that were stable in r²SCAN or might become so, and the hybrid hasn't tested any other charge. The valence-band top is the perfect cell's highest level, moved by r²SCAN's step from its k-point to the true top, and the gap of 5.8 eV is HSE06's by our DFT code.", "As the Fermi level rises through the gap, the defect's charge goes from +1 to 0, then −1. (+1/0) lies 0.89 eV above the valence-band top and 4.96 eV below the conduction-band bottom. (0/−1) lies 2.09 eV above the valence-band top and 3.75 eV below the conduction-band bottom.", "Counting from the valence-band top, the study from r²SCAN's energies, in the same gap, has (+1/0) at 1.11 eV; (0/−1) at 2.15 eV.", "At a charge of −1, it has 2 Si at 1.66 Å, where O had 2 Si at 1.66 Å. At a charge of 0, with one unpaired electron and 70% of the atoms' spin on one N, it has 2 Si at 1.72 Å, where O had 2 Si at 1.66 Å. At a charge of +1, with two unpaired electrons and 60% of the atoms' spin on one N, it has 2 Si at 1.74 Å, where O had 2 Si at 1.66 Å."], "on_the_method": {"known_error": "Only two deep acceptors' levels were checked, which were 0.06 and 0.13 eV deeper than measured."}}, "run_times": {"this_property": ["Our DFT code, r²SCAN single point (26 atoms, 24 k-points): 9 s on 4 vCPUs (Intel Xeon 6975P-C).", "Our DFT code, HSE06 single point with band energies (26 atoms, 16 k-points, bands at 5 k-points): 2.0 min on 16 vCPUs (AMD EPYC).", "Our DFT code, r²SCAN single point with band energies (26 atoms, 54 k-points, bands at 4 k-points): 25 s on 4 vCPUs (Intel Xeon 6975P-C).", "Our DFT code, r²SCAN DFPT Γ-point phonons, permittivity and Born charges with their ground state (26 atoms, 24 k-points, further k-points of its own for the field's response): 98 s on 16 vCPUs (AMD EPYC).", "pydefect, finite-size charge corrections, 14 runs: 2 to 3 s each on 4 vCPUs, summing to 29 s.", "Its runs, timed or not, include those on the perfect crystal, and the semilocal search for the defect's structures."]}}